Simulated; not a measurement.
{"formula": "RbAu3Tl4", "space_group": "P4/mmm", "property": "orbital make-up of the electronic states", "method": {"name": "r²SCAN, with Löwdin's projections of the states", "program": "our DFT code", "known_error": "In our tests on 61 crystals, our DFT code and VASP agreed within 0.05 eV on a centre and 1 point on a share nine times in ten, but another choice of orbitals often changes a share by 10 to 60% of itself, and typically moves a centre by 0.1 eV, or by 0.3 for an early metal's d and 0.7 for a metal's p."}, "notes": ["Our DFT code projects the states on free atoms' orbitals, made orthogonal by Löwdin's method, and our own script averages over energy, so counts and shares are approximate.", "A shell's centre is the mean energy of the middle 80% of its filled states, over all its element's atoms, and its marks are the means around their 10% and 90% points. Its count includes its share of the bonds, so a formally empty shell has one too.", "Energies are from the Fermi level, and states are counted down to −12 eV, or −17 for Rb 4p, Tl 6s and Tl 6p. A shell may have gaps between its marks, so its centre is a mean and needn't be a level. Weight in a distant band can pull a mark far out, and the centre too.", "Densities of states are of both spins, and are converged to about 5%, except beside narrow peaks and in dips. Those at the Fermi level are averaged over about 0.1 eV, so beside a steep edge they take in its tail.", "The empty d shell of Rb isn't projected on, though those of Ca, Sr and Ba are. So the other atoms' figures take in part of that weight, and can read up to about a fifth higher than they would beside one of those three.", "The rest of the states lies in shells that aren't named, such as most elements' outer s, or in no orbital, as between the atoms. Most metals' empty p shells aren't projected on, so their neighbours' counts and shares take in part of that weight.", "These states are calculated without spin–orbit coupling, which would split Au 5d, Rb 4p and Tl 6p."], "structure": {"cell": {"a": 4.961, "c": 9.263}, "sites": [["Rb", "1a", 0, 0, 0], ["Au", "1b", 0, 0, 0.5], ["Au", "2h", 0.5, 0.5, 0.1485], ["Tl", "4i", 0, 0.5, 0.3201]], "relaxed_in": "r²SCAN", "starting_structure": "a calculated one from the Alexandria database"}, "values": {"filled_shells": {"Rb 4p": {"electrons_per_atom": 6.0, "centre_eV": -12.07, "lower_mark_eV": -12.3, "upper_mark_eV": -11.9}, "Au 5d": {"electrons_per_atom": 9.7, "centre_eV": -4.25, "lower_mark_eV": -5.2, "upper_mark_eV": -3.2}, "Tl 6s": {"electrons_per_atom": 1.6, "centre_eV": -5.99, "lower_mark_eV": -8.5, "upper_mark_eV": -1.8}, "Tl 6p": {"electrons_per_atom": 1.7, "centre_eV": -3.18, "lower_mark_eV": -7.7, "upper_mark_eV": -0.3}}, "states_at_the_fermi_level_per_eV_per_atom": 0.41, "mean_states_per_eV_per_atom_in_ranges_from_the_fermi_level": {"−1.5 to 0 eV": 0.32, "−0.3 to 0 eV": 0.4, "0 to 0.3 eV": 0.44, "0 to 1.5 eV": 0.4}, "shares_at_the_fermi_level_percent": {"Tl 6p": 63, "Tl 6s": 11, "Au 5d": 7, "the rest": 19}, "states_at_the_fermi_level_per_eV_per_atom_of_its_element": {"Au 5d": 0.074, "Tl 6s": 0.09, "Tl 6p": 0.51}}, "ground_state": {"method": "r²SCAN", "program": "our DFT code", "energy_above_hull_meV_per_atom": 15, "magnetic_order": "none"}, "notes_on_the_results": {"notes": ["Within 1.5 eV of the Fermi level the density of states, per eV and atom and averaged over about 0.1 eV, is highest (0.46) at +1.40 eV. Within 1.5 eV of the Fermi level it is lowest (0.18) at −1.30 eV."]}, "run_times": {"this_property": ["Our DFT code, r²SCAN single point with density of states (8 atoms, 196 k-points, 1,183-point k-mesh for the density of states): 20 s on 16 vCPUs (Intel Xeon)."]}}